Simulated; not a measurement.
{"formula": "La2AgTe4", "space_group": "P2_1/m", "property": "electric field gradients and quadrupole couplings", "method": {"name": "r²SCAN+rVV10", "program": "dft", "known_error": "In our tests on 74 crystals, 83 quadrupole couplings of various elements lay typically 10% from the measured ones, and within 25% four times in five, though small ones can be far off."}, "notes": ["The gradients are for atoms at rest. Vzz is the tensor's principal value of largest size. A coupling is the size of eQVzz/h, for the isotope's tabulated quadrupole moment Q (Stone, IAEA, INDC(NDS)-0833, 2021). A site's number counts its element's sites in the structure's order.", "Spin–orbit coupling is left out, which can move the gradients at and beside Te. In our tests it moved some heavy elements' by next to nothing, and Bi's in Bi₂Se₃ by over half."], "caution": "Some of these results are doubtful; see the notes after them.", "structure": {"cell": {"a": 7.813, "b": 6.455, "c": 9.077, "beta": 106.76}, "sites": [["Ag", "2e", 0.2275, 0.25, 0.18], ["La", "2e", 0.7508, 0.25, 0.563], ["La", "2e", 0.7702, 0.25, 0.0683], ["Te", "2e", 0.0647, 0.25, 0.8758], ["Te", "2e", 0.0704, 0.25, 0.4073], ["Te", "4f", 0.477, 0.0104, 0.7476]], "relaxed_in": "r²SCAN+rVV10", "starting_structure": "a calculated one from the Alexandria database"}, "values": {"sites": {"Ag": {"Vzz_1e21_V_per_m2": 5.64, "asymmetry": 0.37}, "La1": {"Vzz_1e21_V_per_m2": -3.23, "asymmetry": 0.35, "Vzz_axis": "at 21° to its shortest bond (to Te)", "isotope": "139La", "quadrupole_coupling_size_MHz": 16.1, "highest_NQR_line_MHz": 3.4}, "La2": {"Vzz_1e21_V_per_m2": -4.0, "asymmetry": 0.55, "Vzz_axis": "towards a neighbouring Te", "isotope": "139La", "quadrupole_coupling_size_MHz": 19.9, "highest_NQR_line_MHz": 4.13}, "Te1": {"Vzz_1e21_V_per_m2": 11.8, "asymmetry": 0.34}, "Te2": {"Vzz_1e21_V_per_m2": 12.6, "asymmetry": 0.27}, "Te3": {"Vzz_1e21_V_per_m2": 29.7, "asymmetry": 0.33}}}, "ground_state": {"method": "r²SCAN+rVV10", "program": "dft", "energy_above_hull_meV_per_atom": 69, "magnetic_order": "none"}, "notes_on_the_results": {"notes": ["At Ag, Te1, Te2 and Te3, a coarser mesh of k-points may change the gradient by up to a quarter, or by 0.04 × 10²¹ V/m² where it is small."]}, "run_times": {"this_property": ["r²SCAN+rVV10 single point with electric field gradients, 2 runs (14 atoms): 37 s (200 k-points) and 58 s (420 k-points) on 16 vCPUs (Intel Xeon)."]}}